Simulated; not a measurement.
{"formula": "TiTa3O6", "space_group": "R-3", "property": "band gap under pressure", "method": {"name": "r²SCAN+U (U = 1.4 eV on Ti), from cells of slightly less and more volume with the shape and atoms relaxed, at 0 K", "program": "dft", "known_error": "In our tests of r²SCAN on nine mostly stiff crystals without moments, the gap's dE/d ln V was on average 1.0 eV from the measured one and its dE/dP 7 meV per GPa, though a soft crystal's error per GPa can be many times that."}, "notes": ["The slopes leave out spin–orbit coupling, which can change them.", "The remaining notes are on the crystal's structure and ground state.", "In our tests on oxides, the gap in r²SCAN with a U missed measured ones by 0.5 eV on average, and was about as often too wide as too narrow."], "caution": "Some of these results are doubtful; see the notes after them.", "structure": {"cell": {"a": 7.911, "c": 14.429}, "sites": [["Ti", "6c", 0, 0, 0.2255], ["Ta", "18f", 0.0223, 0.2162, 0.4226], ["O", "18f", 0.0271, 0.2079, 0.6737], ["O", "18f", 0.0752, 0.2376, 0.1657]], "relaxed_in": "r²SCAN+U (U = 1.4 eV on Ti)", "starting_structure": "a guess, made by putting other elements into another crystal's structure, and relaxing or resizing it with learned potentials"}, "values": {"gap_slope_with_pressure_meV_per_GPa": 3.8, "gap_slope_with_log_volume_eV": -0.64, "least_direct_gap_slope_with_log_volume_eV": -1.33, "hydrostatic_bulk_modulus_GPa": 171}, "ground_state": {"method": "r²SCAN+U", "program": "dft", "energy_above_hull_meV_per_atom": 10, "band_gap_eV": 0.74, "band_gap_with_spin_orbit_eV": 0.73, "magnetic_order": "none"}, "notes_on_the_results": {"notes": ["With 2% less and more volume (steps of 0.02 in ln V), and the shape and atoms relaxed, the pressure changes by +3.57 and −3.28 GPa, which is a bulk modulus of 171 GPa. Each 1% of volume changes a by 0.35% and c by 0.30%.", "The r²SCAN+U gap changes by +15 meV when squeezed and by −11 meV when stretched, so dE/d ln V is −0.64 eV and dE/dP is 3.8 meV per GPa.", "The least direct gap changes by +29 meV when squeezed and by −24 meV when stretched, so its dE/d ln V is −1.33 eV and its dE/dP is 7.8 meV per GPa.", "A slope of under 1 eV in the volume is within the method's error, so even its sign is unsure."]}, "run_times": {"this_property": ["r²SCAN+U relaxation in a fixed cell, 5 runs (20 atoms, 162 k-points): from 14 s (3 steps) to 23 s (6 steps) on 16 vCPUs (AMD EPYC), summing to 84 s.", "r²SCAN+U single point with band energies, 3 runs (20 atoms, 162 k-points, bands at 31 k-points): 7 to 12 s each on 16 vCPUs (AMD EPYC), summing to 26 s.", "Together these used 29 vCPU-minutes."]}}